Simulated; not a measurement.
{"formula": "Gd3Pd7P4", "space_group": "C2/m", "property": "orbital make-up of the electronic states", "method": {"name": "r²SCAN, with Löwdin's projections of the states", "program": "our DFT code", "known_error": "In our tests on 61 crystals, our DFT code and VASP agreed within 0.05 eV on a centre and 1 point on a share nine times in ten, but another choice of orbitals often changes a share by 10 to 60% of itself, and typically moves a centre by 0.1 eV, or by 0.3 for an early metal's d and 0.7 for a metal's p."}, "notes": ["Our DFT code projects the states on free atoms' orbitals, made orthogonal by Löwdin's method, and our own script averages over energy, so counts and shares are approximate.", "A shell's centre is the mean energy of the middle 80% of its filled states, over all its element's atoms, and its marks are the means around their 10% and 90% points. Its count includes its share of the bonds, so a formally empty shell has one too.", "r²SCAN puts Gd's filled 4f states about 3 eV too high, and its empty ones too low.", "Energies are from the Fermi level, and states are counted down to −12 eV, or −17 for Gd 5d and P 3p. A shell may have gaps between its marks, so its centre is a mean and needn't be a level. Weight in a distant band can pull a mark far out, and the centre too.", "Densities of states are of both spins, and are converged to about 5%, except beside narrow peaks and in dips. Those at the Fermi level are averaged over about 0.1 eV, so beside a steep edge they take in its tail.", "The rest of the states lies in shells that aren't named, such as most elements' outer s, or in no orbital, as between the atoms. Most metals' empty p shells aren't projected on, so their neighbours' counts and shares take in part of that weight.", "The d shell of Gd is wide enough to take in part of the neighbours' states, so its weight in the filled states and at the Fermi level can be too high.", "These states are calculated without spin–orbit coupling, which would split Gd 4f.", "The remaining notes are on the crystal's structure and ground state.", "r²SCAN can choose the wrong magnetic order in a metal."], "caution": "The crystal's structure or ground state is in some doubt; see the notes after the results.", "values": {"filled_shells": {"Gd 5d": {"electrons_per_atom": 2.1, "centre_eV": -3.13, "lower_mark_eV": null, "upper_mark_eV": -0.5}, "Gd 4f": {"electrons_per_atom": 7.1, "centre_eV": -5.17, "lower_mark_eV": -5.3, "upper_mark_eV": -4.9}, "Pd 4d": {"electrons_per_atom": 9.2, "centre_eV": -3.42, "lower_mark_eV": -5.4, "upper_mark_eV": -1.5}, "P 3p": {"electrons_per_atom": 3.7, "centre_eV": -4.06, "lower_mark_eV": -6.2, "upper_mark_eV": -0.7}}, "states_at_the_fermi_level_per_eV_per_atom": 0.55, "mean_states_per_eV_per_atom_in_ranges_from_the_fermi_level": {"−1.5 to 0 eV": 0.56, "−0.3 to 0 eV": 0.57, "0 to 0.3 eV": 0.4, "0 to 1.5 eV": 0.32}, "shares_at_the_fermi_level_percent": {"Pd 4d": 43, "P 3p": 32, "Gd 5d": 15, "Gd 4f": 2, "the rest": 7}, "states_at_the_fermi_level_per_eV_per_atom_of_its_element": {"Gd 5d": 0.39, "Gd 4f": 0.045, "Pd 4d": 0.47, "P 3p": 0.61}}, "structure": {"cell": {"a": 15.413, "b": 4.008, "c": 9.419, "beta": 125.78}, "sites": [["Gd", "2a", 0, 0, 0], ["Gd", "4i", 0.3194, 0, 0.3231], ["Pd", "2c", 0, 0, 0.5], ["Pd", "4i", 0.1669, 0, 0.4191], ["Pd", "4i", 0.3046, 0, 0.9704], ["Pd", "4i", 0.4906, 0, 0.7166], ["P", "4i", 0.1055, 0, 0.8191], ["P", "4i", 0.341, 0, 0.7459]], "relaxed_in": "r²SCAN", "starting_structure": "a calculated one from the Materials Project"}, "ground_state": {"method": "r²SCAN", "program": "our DFT code", "energy_above_hull_meV_per_atom": 10, "magnetic_order": "antiferromagnetic", "kind_of_order_is_decided_in_this_method": false}, "notes_on_the_results": {"notes": ["Part of Gd 5d lies far down, among the s bands, which pull its lower mark down to −8.4 eV, so that isn't given as a value.", "Within 1.5 eV of the Fermi level the density of states, per eV and atom and averaged over about 0.1 eV, is highest (0.74) at −0.90 eV. Within 1.5 eV of the Fermi level it is lowest (0.22) at +0.55 eV.", "The remaining notes are on the crystal's structure and ground state.", "The magnetic order is undecided, since the lowest states are too close to rank with confidence."]}, "run_times": {"this_property": ["Our DFT code, r²SCAN single point with density of states (28 atoms, 5×5×5 k-mesh, 9×9×9 k-mesh for the density of states, spin-polarised): 8.8 min on 16 vCPUs (AMD EPYC)."]}}